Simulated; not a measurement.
{"formula": "C6H14Cl2N2O2Pt", "space_group": "Pc", "property": "band gap", "method": {"name": "HSE06, without phonons or spin–orbit coupling, but for the values that name the coupling", "program": "dft", "known_error": "In our tests on crystals of molecules or rare-gas atoms, HSE06's gap was 2 to 4.6 eV narrower than our G₀W₀'s and 3.8 narrower than one measured band gap, though 0.3 above one edge of absorption."}, "notes": ["If this gap lies between the filled and the empty d levels of Pt, excitations within that shell can absorb light far below it.", "The change that spin–orbit coupling makes to the gap is from HSE06 made self-consistent with it.", "Coordinates of k are in the reciprocal axes of the conventional cell."], "caution": "The crystal's structure or ground state is in some doubt; see the notes after the results.", "values": {"band_gap_eV": 4.43, "gap_type": "indirect, but nearly direct", "valence_top_at": "zone-boundary point k = (0.5, 0.5, 0)", "conduction_bottom_at": "Γ", "least_direct_gap_eV": 4.44, "least_direct_gap_at": "zone-boundary point k = (0.5, 0, 0)", "band_gap_with_spin_orbit_eV": 4.15, "gap_type_with_spin_orbit": "indirect", "least_direct_gap_with_spin_orbit_eV": 4.2}, "structure": {"cell": {"a": 4.238, "b": 10.364, "c": 12.509, "beta": 103.48}, "sites": [["N", "2a", 0, 0.1143, 0], ["N", "2a", 0.3489, 0.2905, 0.2869], ["H", "2a", 0.0808, 0.2003, 0.3741], ["H", "2a", 0.0963, 0.2431, 0.5713], ["H", "2a", 0.1944, 0.4341, 0.7968], ["H", "2a", 0.241, 0.4418, 0.4703], ["H", "2a", 0.3854, 0.2973, 0.9666], ["H", "2a", 0.4359, 0.2198, 0.8458], ["H", "2a", 0.3986, 0.3422, 0.6518], ["H", "2a", 0.504, 0.195, 0.5965], ["H", "2a", 0.6319, 0.3814, 0.4843], ["H", "2a", 0.6351, 0.3802, 0.2163], ["H", "2a", 0.687, 0.0082, 0.4249], ["H", "2a", 0.8653, 0.3963, 0.8565], ["H", "2a", 0.9165, 0.3131, 0.7379], ["H", "2a", 0.9466, 0.0851, 0.836], ["Pt", "2a", 0.1712, 0.2002, 0.1463], ["C", "2a", 0.0437, 0.3559, 0.8156], ["C", "2a", 0.0581, 0.144, 0.907], ["C", "2a", 0.256, 0.2555, 0.8889], ["C", "2a", 0.262, 0.2752, 0.3774], ["C", "2a", 0.3438, 0.2787, 0.5805], ["C", "2a", 0.3811, 0.3516, 0.4786], ["O", "2a", 0.5748, 0.3867, 0.2876], ["O", "2a", 0.7922, -0.0106, 0.5019], ["Cl", "2a", 0.4214, 0.0153, 0.226], ["Cl", "2a", 0.9091, 0.3923, 0.0866]], "relaxed_in": "r²SCAN+rVV10", "starting_structure": "a measured one from the Crystallography Open Database"}, "ground_state": {"method": "r²SCAN+rVV10", "program": "dft", "energy_above_hull_meV_per_atom": 320, "band_gap_eV": 3.17, "band_gap_with_spin_orbit_eV": 2.91, "magnetic_order": "none"}, "notes_on_the_results": {"notes": ["The remaining notes are on the crystal's structure and ground state.", "The crystal's relaxation moved far from the starting structure.", "Its volume ends 6% smaller than in the measured structure from which it began. The calculation leaves out thermal and zero-point expansion."]}, "run_times": {"this_property": ["HSE06 single point with band energies, 2 runs (54 atoms): 42 s (6 k-points, bands at 3 k-points) and 68 s (12 k-points, bands at 8 k-points) on 16 vCPUs (Intel Xeon).", "HSE06+SOC single point with band energies (54 atoms, 6 k-points, bands at 3 k-points): 2.3 min on 32 vCPUs (Intel Xeon).", "Together these used 1.7 vCPU-hours."]}}